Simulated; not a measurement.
{"formula": "Hf2NiPt", "space_group": "P2_1/m", "property": "relaxed structure and formation energy", "method": {"name": "r²SCAN", "program": "dft", "known_error": "On alloys and other crystals with few anions or none in our tests, it missed measured formation enthalpies by 0.05 eV per atom and volumes by 1.5% on average. Its competing phases and elements may have used any of our builds. Put on one zero, their energies agreed within 0.13 meV per atom in nine of ten, but about one magnetic run in fifty ended in another state."}, "notes": ["A learned potential took the relaxation's first steps, and DFT finished it. No distortion of lower symmetry was looked for, except any that an order of spins or orbitals brings, so the crystal may be unstable against one.", "The values with spin–orbit coupling rest on a further run, with no atom moved. All the others leave it out.", "The hull is built from a list of measured and predicted phases of these elements, in the same method. Most of those were relaxed by a learned potential and then loosely by DFT, which in a few left the potential's cell as it was.", "In our tests the cohesive energies of 22 transition metals missed by 0.4 eV per atom on average, and a compound carries its elements' errors in proportion.", "The states at the Fermi level are averaged over about 0.1 eV.", "A label such as Hf1 counts that element's sites, in the structure's order.", "The formation energy is relative to hcp Hf, ferromagnetic fcc Ni and fcc Pt.", "Our list of phases has no other structure of this formula, so none was compared."], "values": {"formation_energy_eV_per_atom": -0.856, "energy_above_hull_meV_per_atom": 5, "cohesive_energy_eV_per_atom": 6.62, "band_gap_eV": 0.0, "states_at_fermi_level_per_eV_per_atom": 0.52, "unenhanced_sommerfeld_coefficient_mJ_per_K2_per_mol_of_atoms": 1.23, "density_g_per_cm3": 14.58, "volume_Å3_per_atom": 17.4, "magnetic_order": "none", "formation_energy_with_spin_orbit_eV_per_atom": -0.863, "band_gap_with_spin_orbit_eV": 0.0, "states_at_fermi_level_with_spin_orbit_per_eV_per_atom": 0.53, "dimensions_of_bonding": 3, "is_polar": false, "nearest_neighbours_Å": {"Hf–Ni": 2.68, "Hf–Pt": 2.73}, "neighbours": {"Hf1": "4 Ni (3 at 2.68 and 1 at 2.91 Å), 3 Pt (2 at 2.73 and 1 at 2.83 Å) and 6 Hf (1 at 3.24, 3 at 3.37 and 2 at 3.43 Å)", "Hf2": "3 Ni (2 at 2.70 and 1 at 2.87 Å), 4 Pt (2 at 2.74, 1 at 2.78 and 1 at 2.81 Å) and 8 Hf at 3.24 to 3.52 Å", "Ni": "7 Hf at 2.68 to 2.91 Å and 2 Pt at 2.74 Å", "Pt": "7 Hf at 2.73 to 2.83 Å and 2 Ni at 2.74 Å"}, "lowest_mixture_of_other_formulas": [{"formula": "HfNi", "space_group": "Cmcm", "share_of_atoms": 0.5, "formation_energy_eV_per_atom": -0.5, "structure_is_from": "the Materials Project"}, {"formula": "HfPt", "space_group": "Cmcm", "share_of_atoms": 0.5, "formation_energy_eV_per_atom": -1.221, "structure_is_from": "the Materials Project"}], "energy_above_that_mixture_meV_per_atom": 5}, "structure": {"cell": {"a": 5.327, "b": 4.162, "c": 6.615, "beta": 108.41}, "sites": [["Hf", "2e", 0.2095, 0.25, 0.4322], ["Hf", "2e", 0.2223, 0.25, 0.9258], ["Ni", "2e", 0.6801, 0.25, 0.2986], ["Pt", "2e", 0.6725, 0.25, 0.7902]], "relaxed_in": "r²SCAN", "before_relaxation": {"source": "a calculated one from the Alexandria database", "space_group": "P2_1/m", "cell": {"a": 5.329, "b": 4.205, "c": 6.659, "beta": 108.52}, "sites": [["Hf", "2e", 0.2088, 0.25, 0.4314], ["Hf", "2e", 0.2218, 0.25, 0.9262], ["Ni", "2e", 0.6797, 0.25, 0.2987], ["Pt", "2e", 0.6725, 0.25, 0.7902]]}}, "notes_on_the_results": {"notes": ["The relaxed crystal is itself among the listed phases, one from Alexandria.", "No lower state came from starting with parallel or opposed spins."]}, "run_times": {"relaxation_and_ground_state": ["The learned potential PET-OMat, first guess at the structure, which DFT may not use (8 atoms): 9 s on 4 vCPUs (AMD EPYC).", "r²SCAN single point, 9 runs (8 atoms): from 20 s (240 k-points, light settings) to 75 s (240 k-points, spin-polarised, light settings) on 4 vCPUs (Intel Xeon), summing to 5.4 min.", "r²SCAN single point, 5 runs: from 11 s (8 atoms, 616 k-points) to 23 s (16 atoms, 147 k-points, spin-polarised, light settings) on 16 vCPUs (AMD EPYC), summing to 78 s.", "r²SCAN relaxation (8 atoms, 294 k-points, 6 steps): 9 s on 16 vCPUs (AMD EPYC).", "r²SCAN single point with band energies (8 atoms, 300 k-points, bands at 465 k-points): 11 s on 16 vCPUs (AMD EPYC).", "r²SCAN single point with density of states (8 atoms, 150 k-points, 1,200-point k-mesh for the density of states): 23 s on 16 vCPUs (Intel Xeon).", "r²SCAN+SOC single point with density of states (8 atoms, 150 k-points, 1,200-point k-mesh for the density of states): 35 s on 16 vCPUs (AMD EPYC).", "Together these used 64 vCPU-minutes."]}}